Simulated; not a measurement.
{"formula": "Rb2NbOF5", "space_group": "I4mm", "property": "refractive index and optical absorption", "method": {"name": "r²SCAN by independent particles, moved to HSE06's gap, without excitons, local fields, phonons or spin–orbit coupling", "program": "dft", "known_error": "In our tests on 54 crystals with direct gaps over 1.2 eV, it missed the refractive index measured below the gap by 3% on average, while Abbe numbers were about a quarter too high, and absorption near the edge was often only half the measured."}, "notes": ["The onsets share the error of HSE06's gap. In our tests on 35 oxides of early transition metals to which it gave over 4 eV, HSE06's gap was always wider than the measured one, mostly an edge of absorption, by 1.0 eV on average.", "Coordinates of k are in the reciprocal axes of the conventional cell.", "The remaining notes are on the crystal's structure and ground state.", "In a wide-gap oxide of Ti, V, Nb, Ta, Mo or W, the gap in r²SCAN is typically 0 to 15% below the measured edge of absorption, by our tests."], "caution": "Some of these results are doubtful; see the notes after them.", "structure": {"cell": {"a": 5.991, "c": 9.407}, "sites": [["Rb", "4b", 0, 0.5, 0], ["Nb", "2a", 0, 0, 0.2525], ["O", "2a", 0, 0, 0.4395], ["F", "2a", 0, 0, 0.0301], ["F", "8c", 0.2286, 0.2286, 0.2292]], "relaxed_in": "r²SCAN", "starting_structure": "a calculated one from the Alexandria database"}, "values": {"refractive_index_at_long_wavelengths": 1.52, "electronic_permittivity": 2.3, "refractive_index_at_589_nm": 1.53, "refractive_index_at_589_nm_by_polarisation": {"across c": 1.49, "along c": 1.6}, "birefringence_at_long_wavelengths": 0.099, "birefringence_at_589_nm": 0.107, "abbe_number": 59, "onset_of_direct_absorption_at_1_per_μm_eV": 6.67, "onset_above_band_gap_eV": 0.2, "onset_of_direct_absorption_at_10_per_μm_eV": 7.61, "direct_absorption_at_589_nm_per_μm": 0, "efficiency_of_an_ideal_solar_cell_0.5_μm_thick_by_direct_absorption_percent": 0.0}, "ground_state": {"method": "r²SCAN", "program": "dft", "energy_above_hull_meV_per_atom": 30, "magnetic_order": "none"}, "notes_on_the_results": {"notes": ["Every transition is moved up by 1.40 eV, which makes the least direct gap 6.50 eV, as in HSE06. The band gap in HSE06 is 6.47 eV, and without phonons nothing is absorbed between the two.", "The transition across r²SCAN's least direct gap, at a point near k = (0.1, 0.1, 0), is forbidden or nearly so: its Kane energy 2|p|²/m is under 0.01 eV. The first transition at that point whose mean Kane energy is 1 eV or more lies 1.16 eV higher.", "Some polarisation reaches 1 per μm at 6.65 eV, but from 6.88 to 7.33 eV none does, and only at 7.42 eV do they all. By axis, it is first reached at 6.65 eV across c and 7.42 eV along c. In between, the strongest absorption falls back to 0.00 per μm, at 7.14 eV.", "Up to 14 eV, the mean ε₂, smoothed by 0.1 eV, has 6 peaks, of which the lowest in energy and the most prominent are 4.7 at 7.7 eV, 3.4 at 8.4 eV, 2.1 at 9.4 eV and 3.2 at 12.4 eV.", "A weaker band lies below the main absorption, and the onset at 1 per μm may be either's."]}, "run_times": {"this_property": ["HSE06 single point with band energies (9 atoms, 32 k-points, bands at 4 k-points): 26 s on 16 vCPUs (Intel Xeon).", "r²SCAN single point with independent-particle optics (9 atoms, 5×5×5 k-mesh, 75 bands, k·p interpolation between the k-points): 42 s on 4 vCPUs (Intel Xeon).", "r²SCAN single point with independent-particle optics (9 atoms, 5×5×5 k-mesh, 1 k-point for the optics, 26 empty bands): 20 s on 4 vCPUs (Intel Xeon).", "Together these used 11 vCPU-minutes."]}}